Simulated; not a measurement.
{"formula": "Rb2InNpO6", "space_group": "Fm-3m", "property": "relaxed structure and formation energy", "method": {"name": "r²SCAN", "program": "dft", "known_error": "On compounds of Pa to Cm in our tests, with or without rVV10, it missed over 50 measured formation enthalpies by 0.07 to 0.08 eV per atom and 147 volumes by 2.2% on average."}, "notes": ["A learned potential took the relaxation's first steps, and DFT finished it. No distortion of lower symmetry was looked for, except any that an order of spins or orbitals brings, so the crystal may be unstable against one.", "The values with spin–orbit coupling rest on a further run, with no atom moved. All the others leave it out. With Pa to Cm we haven't tested the coupling's effect on the formation energy against measurement, and it can differ much between functionals and between programs.", "The hull is built from a list of measured and predicted phases of these elements, in the same method. Most of those were relaxed by a learned potential and then loosely by DFT, which in a few left the potential's cell as it was.", "In our tests the cohesive energies of Th to Cm missed by up to 1 eV per atom.", "The formation energy is relative to bcc Rb, tetragonal In, α-Np and O₂ molecules.", "Our list of phases has no other structure of this formula, so none was compared.", "Neptunium has no stable isotope, so this crystal is radioactive.", "Where empty 5f levels set the gap, that in r²SCAN can be far narrower than a hybrid functional's, and we haven't tested it against measurement.", "With spin–orbit coupling a gap in r²SCAN is usually too narrow, so it needn't be nearer the real one than the gap without."], "values": {"formation_energy_eV_per_atom": -2.298, "energy_above_hull_meV_per_atom": 62, "cohesive_energy_eV_per_atom": 4.83, "band_gap_eV": 1.18, "gap_is_direct": false, "least_direct_gap_eV": 1.19, "density_g_per_cm3": 6.85, "volume_Å3_per_atom": 15.01, "magnetic_order": "none", "formation_energy_with_spin_orbit_eV_per_atom": -2.335, "band_gap_with_spin_orbit_eV": 0.82, "least_direct_gap_with_spin_orbit_eV": 0.82, "dimensions_of_bonding": 3, "is_polar": false, "nearest_neighbours_Å": {"Np–O": 2.02, "In–O": 2.19, "Rb–O": 2.98}, "neighbours": {"Rb": "12 O at 2.98 Å [RbO₁₂ cuboctahedron]", "In": "6 O at 2.19 Å [InO₆ octahedron]", "Np": "6 O at 2.02 Å [NpO₆ octahedron]", "O": "1 Np at 2.02 Å, 1 In at 2.19 Å and 4 Rb at 2.98 Å"}, "shortest_distances_of_other_pairs_Å": {"Rb–In": 3.65, "Rb–Np": 3.65}, "lowest_mixture_of_other_formulas": [{"formula": "Rb2NpO4", "space_group": "I4/mmm", "share_of_atoms": 0.7, "formation_energy_eV_per_atom": -2.708, "structure_is_from": "the Materials Project"}, {"formula": "In2O3", "space_group": "Ia-3", "share_of_atoms": 0.25, "formation_energy_eV_per_atom": -1.851, "structure_is_from": "the Materials Project"}, {"formula": "O2", "space_group": "C2/m", "share_of_atoms": 0.05, "formation_energy_eV_per_atom": -0.028, "structure_is_from": "the Materials Project"}], "energy_above_that_mixture_meV_per_atom": 62}, "structure": {"cell": {"a": 8.436}, "sites": [["Rb", "8c", 0.25, 0.25, 0.25], ["In", "4a", 0, 0, 0], ["Np", "4b", 0.5, 0.5, 0.5], ["O", "24e", 0.2602, 0, 0]], "relaxed_in": "r²SCAN", "before_relaxation": {"source": "a calculated one from the Alexandria database", "space_group": "Fm-3m", "cell": {"a": 8.54}, "sites": [["Rb", "8c", 0.25, 0.25, 0.25], ["In", "4a", 0, 0, 0], ["Np", "4b", 0.5, 0.5, 0.5], ["O", "24e", 0.2612, 0, 0]]}}, "notes_on_the_results": {"notes": ["Through its 6 O, In shares corners with 6 Np. Through its 6 O, Np shares corners with 6 In. That count leaves out Rb.", "No moments survive from a start with parallel spins.", "The band gap is indirect, from a point near k = (0.58, 0.58, 0) to Γ. The least direct gap lies at L. Here k is in the reciprocal axes of the conventional cell."]}, "run_times": {"relaxation_and_ground_state": ["The learned potential PET-OMat, first guess at the structure, which DFT may not use (10 atoms): 6 s on 4 vCPUs (AMD EPYC).", "r²SCAN single point, 4 runs (10 atoms): from 5 s (4×4×4 k-mesh) to 38 s (4×4×4 k-mesh, spin-polarised) on 4 vCPUs (Intel Xeon), summing to 70 s.", "r²SCAN relaxation (10 atoms, 4×4×4 k-mesh, 4 steps): 14 s on 4 vCPUs (Intel Xeon).", "r²SCAN single point with band energies, 2 runs (10 atoms, 4×4×4 k-mesh): 6 s (bands at 13 k-points) and 11 s (bands at 33 k-points) on 4 vCPUs (Intel Xeon).", "r²SCAN+SOC single point with band energies (10 atoms, 4×4×4 k-mesh, bands at 10 k-points): 35 s on 4 vCPUs (Intel Xeon).", "r²SCAN+SOC single point with band energies (10 atoms, 4×4×4 k-mesh, with a search for the band edges over many further k-points): 29 s on 16 vCPUs (Intel Xeon).", "Together these used 17 vCPU-minutes."]}}